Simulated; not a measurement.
{"formula": "Ca3Cu7Ag2", "space_group": "R-3m", "property": "plasma frequency and Fermi velocity", "method": {"name": "r²SCAN", "program": "The DFT code and BoltzTraP2 26.3.1", "known_error": "In our tests on 28 metals, its plasma frequencies missed the measured ones by 13% in the median and were mostly too high, most of all in the magnets Fe and FeSn, at 1.7 and 2.6 times the measured."}, "notes": ["BoltzTraP2 interpolated the bands from 13720 irreducible k-points. The sums over the Fermi surface are at 300 K, without spin–orbit coupling. The plasma frequency is Drude's, unscreened. All electrons are taken to have one mean free path λ, which isn't calculated. Correlations that make electrons heavier are left out."], "values": {"plasma_frequency_eV": 4.37, "rms_fermi_velocity_1e5_m_per_s": 5.93, "resistivity_times_mean_free_path_1e-16_ohm_m2": 16.6, "lowest_plasma_frequency_eV": 4.21, "highest_plasma_frequency_eV": 4.68, "resistivity_times_mean_free_path_along_best_axis_1e-16_ohm_m2": 15.8, "resistivity_times_mean_free_path_along_worst_axis_1e-16_ohm_m2": 17.0}, "structure": {"cell": {"a": 5.226, "c": 25.773}, "sites": [["Ca", "3a", 0, 0, 0], ["Ca", "6c", 0, 0, 0.1411], ["Cu", "3b", 0, 0, 0.5], ["Cu", "18h", 0.1651, 0.8349, 0.4191], ["Ag", "6c", 0, 0, 0.332]], "relaxed_in": "r²SCAN", "starting_structure": "a calculated one from the Alexandria database"}, "ground_state": {"method": "r²SCAN", "program": "dft", "energy_above_hull_meV_per_atom": 67, "magnetic_order": "none"}, "notes_on_the_results": {"notes": ["The plasma frequency is 4.21 eV in the ab plane and 4.68 along c, with a root mean square of 4.37. On their own k-mesh, these sums have 0.35 states per eV and atom at the Fermi level.", "The resistivity times λ is 17.0 × 10⁻¹⁶ Ω m² in the ab plane and 15.8 along c, with a harmonic mean of 16.6."]}, "run_times": {"this_property": ["r²SCAN single point with band energies (12 atoms, 256 k-points, bands at 48 k-points): 44 s on 4 vCPUs (Intel Xeon).", "r²SCAN single point with band energies, 39 runs (12 atoms, 256 k-points): from 17 s (bands at 709 k-points) to 72 s (bands at 692 k-points) on 16 vCPUs, summing to 27 min.", "BoltzTraP2, band interpolation and Boltzmann transport, 5 runs (12 atoms, 8 bands): from 10 s (48 irreducible k-points) to 52 s (2,128 irreducible k-points) on 4 vCPUs (AMD EPYC), summing to 1.8 min.", "BoltzTraP2, band interpolation and Boltzmann transport, 2 runs (12 atoms, 8 bands): 2.3 min (6,228 irreducible k-points) and 15 min (13,720 irreducible k-points) on 32 vCPUs.", "Together these used 16 vCPU-hours."]}}